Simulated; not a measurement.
{"formula": "PrVGe3", "space_group": "P6_3/mmc", "property": "magnetic ground state among collinear orders", "method": {"name": "r²SCAN", "program": "our DFT code", "known_error": "On metals of V to Ni other than oxides and halides in our tests, it told rightly whether a magnet has a net moment or is an antiferromagnet in 82 of 96, made strong magnets' net moments 14% too large on average, and gave moments to 13 of 22 that have no magnetic order. Its competing phases and elements may have used one too. Put on one zero, their energies agreed within 0.13 meV per atom in nine of ten, but about one magnetic run in fifty ended in another state."}, "notes": ["The moments are spins alone, and a site's is that within a sphere whose radius is about 0.4 of its atom's shortest bond.", "Pr is calculated as trivalent, with its 4f electrons held in the core, so their moment and levels are left out. Its PAW file is pslibrary's, regenerated with an added f projector that was set by agreement with VASP.", "r²SCAN can give a metal moments that are too large, or that the real one lacks, and can choose the wrong order."], "caution": "Some of these results are doubtful; see the notes after them.", "structure": {"cell": {"a": 6.236, "c": 5.776}, "sites": [["Pr", "2c", "1/3", "2/3", 0.25], ["V", "2a", 0, 0, 0], ["Ge", "6h", 0.803, 0.606, 0.25]], "relaxed_in": "r²SCAN", "starting_structure": "a calculated one from the Materials Project"}, "values": {"magnetic_order_without_4f_moments": "antiferromagnetic", "kind_of_order_is_decided_in_this_method": true, "net_moment_without_4f_moments_μB_per_formula_unit": 0.0, "site_moments_without_4f_moments_μB": {"V": [1.56, -1.56]}, "list_of_orders": [{"order": "the ground state's order (spins opposed in all of the V–V pairs at 2.88 Å and none at 6.21 Å)", "energy_meV_per_magnetic_atom": -131}, {"order": "spins opposed in all of the V–V pairs at 2.88 Å and 2/3 at 6.21 Å", "energy_meV_per_magnetic_atom": -83}, {"order": "spins opposed in half of the V–V pairs at 2.88 Å and none at 6.21 Å (1.2 μB on V)", "energy_meV_per_magnetic_atom": -45}, {"order": "spins opposed in half of the V–V pairs at 2.88 Å and 2/3 at 6.21 Å (1.1 μB on V)", "energy_meV_per_magnetic_atom": -8.3}, {"order": "parallel spins (0.9 μB on V)", "energy_meV_per_magnetic_atom": 0}]}, "measured": ["The measured magnetic order of its Pr atoms is antiferromagnetic, by magnetic measurements, on a polycrystal (Bie and Mar, Journal of Materials Chemistry, 2009). The calculation holds the 4f electrons of Pr in the core, and so leaves out their moments.", "A real order can be non-collinear, or repeat over a longer distance than any of the few arrangements that are calculated."], "ground_state": {"method": "r²SCAN", "program": "our DFT code", "energy_above_hull_meV_per_atom": 0}, "notes_on_the_results": {"notes": ["By their coarse meshes of k-points, the list's energies can be several meV off.", "Spins are opposed in all of the V–V pairs at 2.89 Å. The spins form alternating (001) layers, 2.9 Å apart.", "This is the lowest state found from nine collinear starts. The list's distances and energies, per V, are from rougher runs with fewer k-points, on one structure close to the final one. With the two compared states relaxed and with the full k-points, this state lies 141 meV per V below parallel spins. The list leaves out further states, from +31 up."]}}